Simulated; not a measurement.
{"formula": "Rb2Cu2CdCl6", "space_group": "C2/m", "property": "refractive index and optical absorption", "method": {"name": "r²SCAN+rVV10 by independent particles, moved to HSE06's gap, without excitons, local fields, phonons or spin–orbit coupling", "program": "dft", "known_error": "In our tests on 54 crystals with direct gaps over 1.2 eV, it missed the refractive index measured below the gap by 3% on average, while Abbe numbers were about a quarter too high, and absorption near the edge was often only half the measured."}, "notes": ["The onsets share the error of HSE06's gap. In our tests on 80 compounds of Cu or Ag, HSE06 missed the measured gap by 0.35 eV on average, and was usually too narrow.", "The remaining notes are on the crystal's structure and ground state.", "r²SCAN binds monovalent Cu in halides too weakly against divalent Cu and the metal, by 0.3 to 0.5 eV for each Cu atom in our tests against measurement. So it makes the real CuCl, CuBr and CuI unstable, and halides with less Cu too stable.", "r²SCAN+rVV10 puts Cu's and Ag's filled d levels too high, so such a compound's gap is typically 1 to 2 eV too narrow, and can close."], "values": {"refractive_index_at_long_wavelengths": 1.81, "electronic_permittivity": 3.26, "refractive_index_at_589_nm": 1.86, "refractive_index_at_589_nm_by_polarisation": {"at 12° from c": 1.82, "along b": 1.87, "at 19° from a": 1.89}, "birefringence_at_long_wavelengths": 0.056, "birefringence_at_589_nm": 0.068, "abbe_number": null, "onset_of_direct_absorption_at_1_per_μm_eV": 2.9, "onset_above_band_gap_eV": 0.23, "onset_of_direct_absorption_at_10_per_μm_eV": 4.14, "direct_absorption_at_589_nm_per_μm": 0, "efficiency_of_an_ideal_solar_cell_0.5_μm_thick_by_direct_absorption_percent": 5.3}, "structure": {"cell": {"a": 12.63, "b": 7.227, "c": 7.291, "beta": 120.7}, "sites": [["Rb", "4i", 0.2335, 0, 0.7119], ["Cu", "4i", 0.4433, 0, 0.2923], ["Cd", "2a", 0, 0, 0], ["Cl", "4i", 0.2428, 0, 0.1732], ["Cl", "8j", 0.0406, 0.2441, 0.2919]], "relaxed_in": "r²SCAN+rVV10", "starting_structure": "a calculated one from the Alexandria database"}, "ground_state": {"method": "r²SCAN+rVV10", "program": "dft", "energy_above_hull_meV_per_atom": 44, "magnetic_order": "none"}, "notes_on_the_results": {"notes": ["Every transition is moved up by 1.27 eV, which makes the least direct gap 2.67 eV, as in HSE06. That is also its band gap.", "The transition across r²SCAN+rVV10's least direct gap, at Γ, is forbidden or nearly so: its Kane energy 2|p|²/m is under 0.01 eV. The first transition at that point whose mean Kane energy is 1 eV or more lies 2.87 eV higher.", "Some polarisation reaches 1 per μm at 2.85 eV, and at 3.25 eV all of them do, a spread of 0.40 eV. The first polarisation lies along b and the last nearly perpendicular to the ab plane, 90° apart.", "Up to 10 eV, the mean ε₂, smoothed by 0.1 eV, has a peak of 1.2 at 4.8 eV.", "The mean index rises by 0.0572 from 656 to 486 nm, for an Abbe number of 15.1, which doesn't count, since the crystal absorbs at or near those wavelengths.", "Sunlight (AM1.5G) offers 4.3 mA/cm² above the band gap of 2.67 eV, of which a film 500 nm thick on a mirror, with no reflection at its front, absorbs 2.4. With only the radiative loss of a perfect absorber with that gap, a film's efficiency would be 5.3%."]}, "run_times": {"this_property": ["HSE06 single point with band energies (11 atoms, 48 k-points, bands at 3 k-points): 35 s on 16 vCPUs (Intel Xeon).", "r²SCAN+rVV10 single point with independent-particle optics (11 atoms, 60 k-points, 111 bands, k·p interpolation between the k-points): 96 s on 4 vCPUs (Intel Xeon).", "r²SCAN+rVV10 single point with independent-particle optics (11 atoms, 60 k-points, 1 k-point for the optics, 18 empty bands): 63 s on 4 vCPUs (Intel Xeon).", "Together these used 20 vCPU-minutes."]}}